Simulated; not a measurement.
{"formula": "YMnO3", "space_group": "P6_3/mmc", "property": "surface energy and band edges", "of": {"face": "(1 0 -1 1)", "terminations": ["O (out of MnO), with Y at 1.25 Å beneath it as cut", "2 O, with Mn (out of MnO) at 0.50 Å and Y at 0.75 Å beneath it as cut"]}, "method": {"name": "r²SCAN+U (U = 1.7 eV on Mn) on a slab", "program": "dft"}, "notes": ["The cut isn't flat, but goes round some atoms.", "The cut breaks 12.0 Y–O (2.28 to 2.81 Å) and 7.2 Mn–O (1.86 to 2.07 Å) bonds per nm², for the two new faces together.", "The slab's two sides differ, so its energy and stress are their means, and any pair of numbers is in the order of the terminations.", "With a U, the d or f electrons at a face may have several states, and no other was sought.", "The slab is bare and stoichiometric. A learned potential (PET-OMat) chose its cut.", "The remaining notes are on the crystal's structure and ground state.", "A real form can lie above another if it is made at high pressure or temperature. DFT can also misrank two forms, as r²SCAN puts rutile above anatase, and hcp Co above bcc.", "In our tests on oxides, the gap in r²SCAN with a U missed measured ones by 0.5 eV on average, and was about as often too wide as too narrow.", "r²SCAN+U can choose the wrong magnetic order, or give one to a crystal that really has none."], "caution": "Some of these results are doubtful; see the notes after them.", "values": {"mean_surface_energy_J_per_m2": null, "ionisation_energy_eV": null, "electron_affinity_eV": null}, "structure": {"cell": {"a": 3.582, "c": 11.252}, "sites": [["Y", "2a", 0, 0, 0], ["Mn", "2c", "1/3", "2/3", 0.25], ["O", "2b", 0, 0, 0.25], ["O", "4f", "1/3", "2/3", 0.0846]], "relaxed_in": "r²SCAN+U (U = 1.7 eV on Mn)", "starting_structure": "a calculated one from the Materials Project", "slab": {"atoms": 120, "thickness_A": 18.0, "surface_cell": {"a": 7.15, "b": 11.81, "gamma": 81.2}}}, "ground_state": {"method": "r²SCAN+U", "program": "dft", "energy_above_hull_meV_per_atom": 22, "magnetic_order": "antiferromagnetic"}, "notes_on_the_results": {"notes": ["As cut, the slab has an electric field inside, from a polar cut or from charge that passes between its sides, and it wasn't relaxed. Another termination of this face needn't have one. Such a field tilts a slab's levels, and makes its energy depend on its thickness. So its figures are unreliable, and none is given as a value.", "The remaining notes are on the crystal's structure and ground state.", "The crystal lies 22 meV per atom above another structure of this formula, a measured one (COD 2011820) in space group P6_3cm.", "In its magnetic order, a distortion strains the crystal by up to 0.3%, which is averaged out in the structure that is given."], "on_the_method": {"known_error": "None applies, since it gives no value."}}, "run_times": {"this_property": ["The learned potential PET-OMat, first guess at the structure, which DFT may not use (20 atoms): 9 s on 4 vCPUs (AMD EPYC).", "The learned potential PET-OMat, screening and relaxations of candidate slabs, 4 runs: from 62 s (at most 96 atoms, 1 face) to 8.5 min (at most 200 atoms, 6 faces) on 16 vCPUs (AMD EPYC), summing to 15 min.", "r²SCAN+U relaxation in a fixed cell, 10 runs (spin-polarised): from 30 s (20 atoms, 48 k-points, 6 steps) to 4.2 min (120 atoms, 6 k-points, cell with vacuum, 6 steps) on 16 vCPUs (AMD EPYC), summing to 16 min.", "r²SCAN+U single point, 3 runs (20 atoms, spin-polarised): from 26 s (56 k-points) to 33 s (54 k-points) on 4 vCPUs (AMD EPYC), summing to 87 s.", "r²SCAN+U single point, 12 runs (spin-polarised): from 19 s (20 atoms, 144 k-points) to 6.2 min (120 atoms, 6 k-points, cell with vacuum) on 16 vCPUs (AMD EPYC), summing to 19 min.", "r²SCAN+U single point (120 atoms, 40 k-points, spin-polarised, cell with vacuum): 15 min on 32 vCPUs (AMD EPYC).", "r²SCAN+U single point with band energies, 3 runs (spin-polarised, cell with vacuum): from 3.2 min (60 atoms, 24 k-points, bands at 29 k-points) to 6.1 min (120 atoms, 6 k-points, bands at 17 k-points) on 16 vCPUs (AMD EPYC), summing to 14 min.", "r²SCAN+U single point with band energies (20 atoms, 30 k-points, bands at 1 k-point, spin-polarised): 20 s on 4 vCPUs (AMD EPYC).", "HSE06 single point with band energies (20 atoms, 30 k-points, bands at 1 k-point, spin-polarised): 42 s on 16 vCPUs (AMD EPYC).", "HSE06 single point (40 atoms, 10 k-points, spin-polarised, cell with vacuum): 80 min on 16 vCPUs (AMD EPYC).", "HSE06 single point (80 atoms, 4 k-points, spin-polarised, cell with vacuum): 89 min on 32 vCPUs (AMD EPYC).", "HSE06 single point, unfinished (60 atoms, 4 k-points, spin-polarised, cell with vacuum): 6.7 h on 16 vCPUs (AMD EPYC).", "Together these used 201 vCPU-hours.", "These runs were for 4 cuts of its faces together."]}}